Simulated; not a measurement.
{"formula": "BaZn2O3", "space_group": "Immm", "property": "electronic permittivity and Born charges", "method": {"name": "HSE06 perturbation theory, with the ions held, on the structure from r²SCAN", "program": "dft", "known_error": "In our tests of HSE06 on 19 crystals without moments, the electronic permittivity was typically 2% from the measured one, and at worst 35% too low."}, "notes": ["The indices and the reflectance, at normal incidence, hold well below the gap and above the vibrations, and the polarisability is by Clausius and Mossotti's relation. A single permittivity is a mean over directions, and the single index and the reflectance follow from the mean electronic permittivity. The principal indices are listed lowest first, and the birefringence is their spread.", "Tensors have x along a and y in the plane of a and b, and a Born tensor is that of the atom at its site's listed position, with a row for each direction of the field. An element's sites are numbered in the structure's order.", "The structure's stability wasn't tested in HSE06.", "The remaining notes are on the crystal's structure and ground state.", "The gap of an oxide of Zn, Cd, In or tetravalent Sn in r²SCAN is often half the real one."], "values": {"electronic_permittivity": 4.08, "refractive_index": 2.02, "principal_refractive_indices": [2.017, 2.018, 2.021], "birefringence": 0.004, "reflectance_below_the_gap": 0.114, "electronic_polarisability_Å3_per_formula_unit": 9.63, "electronic_permittivity_tensor": [[4.07, 0, 0], [0, 4.08, 0], [0, 0, 4.07]], "born_charges_e": [{"site": "Ba", "mean": 2.84, "tensor": [[2.97, 0, 0], [0, 2.77, 0], [0, 0, 2.78]]}, {"site": "Zn", "mean": 2.18, "tensor": [[2.08, 0, 0], [0, 2.38, 0], [0, 0, 2.08]]}, {"site": "O1", "mean": -2.41, "tensor": [[-2.02, 0, 0], [0, -2.47, 0], [0, 0, -2.75]]}, {"site": "O2", "mean": -2.39, "tensor": [[-2.55, 0, 0], [0, -2.53, 0], [0, 0, -2.09]]}]}, "structure": {"cell": {"a": 3.531, "b": 4.31, "c": 10.47}, "sites": [["Ba", "2a", 0, 0, 0], ["Zn", "4i", 0, 0, 0.3111], ["O", "2c", 0.5, 0.5, 0], ["O", "4j", 0.5, 0, 0.2146]], "relaxed_in": "r²SCAN", "starting_structure": "a calculated one from the Alexandria database"}, "ground_state": {"method": "r²SCAN", "program": "dft", "energy_above_hull_meV_per_atom": 23, "magnetic_order": "none"}, "run_times": {"this_property": ["HSE06 single point (6 atoms, 48 k-points): 7 s on 16 vCPUs (AMD EPYC).", "HSE06 DFPT permittivity and Born charges with their ground state (6 atoms, 48 k-points): 2.6 min on 16 vCPUs (AMD EPYC).", "HSE06 DFPT permittivity and Born charges with their ground state (6 atoms, 243 k-points, 400-point k-mesh for the field's response in a reduced basis, 4×4×4 k-mesh for the exact exchange in that response): 9.0 min on 32 vCPUs (AMD EPYC).", "Together these used 5.5 vCPU-hours."]}}